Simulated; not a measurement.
{"formula": "NaLiMn(CO3)(PO4)", "space_group": "P2_1", "property": "effective masses", "method": {"name": "r²SCAN+U without spin–orbit coupling or phonons, as the bare bands' conductivity masses, averaged over each edge's carriers at 300 K", "program": "The DFT code and BoltzTraP2 26.3.1"}, "notes": ["A carrier's mass is the harmonic mean over directions.", "The distance to the next band is the least at one k-point, among the states within 0.1 eV of the edge.", "A density-of-states mass is that of one band with both spins which would hold as many carriers.", "The moments are held in their order, which a real crystal may have lost at 300 K. Another order, even of nearly the same energy, can halve or double a heavy mass.", "Values are capped at 50 mₑ. A heavier mass is only rough, and the interpolation's noise can make it far too light.", "These masses can depend strongly on the U, and with the same U two codes differed by a quarter in one of our tests. Real carriers in such a crystal may hop as small polarons, which are left out.", "Coordinates of k are in the reciprocal axes of the conventional cell.", "The remaining notes are on the crystal's structure and ground state.", "In our tests on oxides, the gap in r²SCAN with a U missed measured ones by 0.5 eV on average, and was about as often too wide as too narrow.", "r²SCAN+U can choose the wrong magnetic order, or give one to a crystal that really has none."], "caution": "Some of these results are doubtful; see the notes after them.", "values": {"electron_mass_mₑ": 1.5, "electron_masses_by_direction_mₑ": {"along b": 0.51, "along c": 17, "normal to the bc plane": 43}, "electron_density_of_states_mass_mₑ": 3.0, "effective_density_of_conduction_states_at_300_K_per_cm3": 1.3e+20, "conduction_bottom_at": "Γ", "distance_to_the_next_conduction_band_of_its_spin_eV": 0.24, "distance_to_the_conduction_bottom_of_the_other_spin_eV": 2.33, "hole_mass_mₑ": 7.6, "hole_masses_by_direction_mₑ": {"along b": 3.2, "at 2° from the normal to the bc plane": 16, "at 2° from c": "over 50"}, "hole_density_of_states_mass_mₑ": 8.2, "effective_density_of_valence_states_at_300_K_per_cm3": 5.9e+20, "valence_top_at": "near k = (0, 0.42, 0.5)", "distance_to_the_next_valence_band_of_its_spin_eV": 0.0, "distance_to_the_valence_top_of_the_other_spin_eV": 0.79}, "structure": {"cell": {"a": 5.213, "b": 6.27, "c": 8.771, "beta": 90.55}, "sites": [["Na", "2a", 0.2184, 0, 0.2635], ["Li", "2a", 0.2329, 0.4664, 0.3136], ["Mn", "2a", 0.2268, 0.7997, 0.8544], ["C", "2a", 0.2842, 0.7603, 0.5665], ["P", "2a", 0.302, 0.2978, 0.9359], ["O", "2a", 0.0752, 0.7894, 0.6486], ["O", "2a", 0.1845, 0.2986, 0.0946], ["O", "2a", 0.2148, 0.4915, 0.8413], ["O", "2a", 0.2215, 0.1037, 0.8403], ["O", "2a", 0.2662, 0.7253, 0.4266], ["O", "2a", 0.3993, 0.8028, 0.0481], ["O", "2a", 0.4934, 0.7684, 0.6438]], "relaxed_in": "r²SCAN+U (U = 1.7 eV on Mn)", "starting_structure": "a calculated one from the Materials Project"}, "ground_state": {"method": "r²SCAN+U", "program": "dft", "energy_above_hull_meV_per_atom": 12, "magnetic_order": "ferromagnetic", "kind_of_order_is_decided_in_this_method": false}, "notes_on_the_results": {"notes": ["Holes, whose edge lies at a point near k = (0, 0.42, 0.5): 3.19 mₑ along b, 16.3 at 2° from the normal to the bc plane and 57 at 2° from c, with a harmonic mean of 7.64. Their density-of-states mass, that of one band with both spins which would hold as many carriers as all their valleys do, is 8.19 mₑ. At the edge's own wavevector, the next band of its spin lies 0.03 eV lower. Among the states within 0.1 eV of the edge, that vertical distance falls to zero. The other spin's edge lies about 0.79 eV lower.", "The gap of these bands, 1.26 eV, is well under HSE06's, 2.72, but HSE06 can overstate the gaps of such compounds, so either may be the nearer.", "The remaining notes are on the crystal's structure and ground state.", "The magnetic order is undecided, since the lowest states are too close to rank with confidence."], "on_the_method": {"known_error": "We have no test on magnets or on bands as narrow as its holes', whose masses depend strongly on the functional and the U, and whose real carriers often hop as small polarons."}}, "run_times": {"this_property": ["r²SCAN+U single point with band energies, 7 runs (24 atoms, 144 k-points, spin-polarised): from 38 s (bands at 253 k-points) to 2.7 min (bands at 320 k-points) on 16 vCPUs, summing to 9.9 min.", "BoltzTraP2, band interpolation and Boltzmann transport (24 atoms, 4 bands, 818 irreducible k-points): 33 s on 4 vCPUs (AMD EPYC).", "Together these used 2.7 vCPU-hours."]}}